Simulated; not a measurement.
{"formula": "V12FeGe3", "space_group": "Pmmm", "property": "magnetic ground state among collinear orders", "method": {"name": "r²SCAN", "program": "dft", "known_error": "On metals of V to Ni other than oxides and halides in our tests, it told rightly whether a magnet has a net moment or is an antiferromagnet in 82 of 96, made strong magnets' net moments 14% too large on average, and gave moments to 13 of 22 that have no magnetic order. Its competing phases and elements may have used any of our builds. Put on one zero, their energies agreed within 0.13 meV per atom in nine of ten, but about one magnetic run in fifty ended in another state."}, "notes": ["The moments are spins alone, and a site's is that within a sphere whose radius is about 0.4 of its atom's shortest bond.", "A label such as V1 counts that element's sites, in the structure's order.", "Moments that are too large can reverse the polarisation's sign, as they do in iron.", "r²SCAN puts the magnetic metals Cr, Fe and Co too low in energy beside many of their compounds, so one that has been made can seem unstable, most of all where that element is among its competing phases.", "In our tests r²SCAN made most magnetic metals' net moments too large, a few by over half. A weak moment can be several times too large, and even a large one may not be real."], "caution": "Some of these results are doubtful; see the notes after them.", "values": {"magnetic_order": "ferrimagnetic", "kind_of_order_is_decided_in_this_method": true, "net_moment_μB_per_formula_unit": 0.71, "magnetisation_T": 0.04, "site_moments_μB": {"V1": 0.27, "V2": 0.05, "V3": 0.17, "V4": 0.08, "V5": 0.14, "Fe": -1.67}, "spin_polarisation_at_fermi_level_percent": -9, "list_of_orders": [{"order": "parallel spins on Fe with V1 opposed", "energy_meV_per_magnetic_atom": 0}, {"order": "spins opposed in none of the Fe–Fe pairs at 4.71 Å and all at 9.44 Å", "energy_meV_per_magnetic_atom": 4.6}, {"order": "spins opposed in half of the Fe–Fe pairs at 4.71 Å and all at 9.44 Å", "energy_meV_per_magnetic_atom": 22}, {"order": "spins opposed in half of the Fe–Fe pairs at 4.71 Å and none at 9.44 Å", "energy_meV_per_magnetic_atom": 23}]}, "structure": {"cell": {"a": 4.707, "b": 4.708, "c": 9.436}, "sites": [["V", "2m", 0, 0.2555, 0], ["V", "2n", 0, 0.2462, 0.5], ["V", "2s", 0.5, 0, 0.1165], ["V", "2s", 0.5, 0, 0.3699], ["V", "4x", 0.2551, 0.5, 0.2454], ["Fe", "1f", 0.5, 0.5, 0], ["Ge", "1h", 0.5, 0.5, 0.5], ["Ge", "2q", 0, 0, 0.2503]], "relaxed_in": "r²SCAN", "starting_structure": "a calculated one from the Alexandria database"}, "ground_state": {"method": "r²SCAN", "program": "dft", "energy_above_hull_meV_per_atom": 7}, "notes_on_the_results": {"notes": ["By their coarse meshes of k-points, the list's energies can be several meV off.", "The polarisation is averaged over about 0.1 eV, and is negative since it favours the minority spin.", "This is the lowest state found from 22 collinear starts. The list's distances and energies, per Fe, are from rougher runs with fewer k-points, on the structure relaxed from parallel spins. With the full k-points, and relaxed only where that promised a gain, the best other state whose large spins aren't parallel lies 4.9 meV per Fe higher. The list leaves out the state without moments, which lies at +73."]}}